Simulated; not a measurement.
{"formula": "ZnTiN2", "space_group": "Pna2_1", "property": "refractive index and optical absorption", "method": {"name": "r²SCAN by independent particles, moved to HSE06's gap, without excitons, local fields, phonons or spin–orbit coupling", "program": "dft", "known_error": "In our tests on 54 crystals with direct gaps over 1.2 eV, it missed the refractive index measured below the gap by 3% on average, while Abbe numbers were about a quarter too high, and absorption near the edge was often only half the measured."}, "notes": ["The onsets share the error of HSE06's gap. In our tests on 150 semiconductors to which it gave 1 to 4 eV, HSE06 missed the measured gap by 0.3 eV on average, and was up to about 1 eV too narrow in ionic ones.", "Coordinates of k are in the reciprocal axes of the conventional cell.", "The remaining notes are on the crystal's structure and ground state.", "The gap in r²SCAN is typically 20 to 30% too narrow, by our tests."], "caution": "The crystal's structure or ground state is in some doubt; see the notes after the results.", "values": {"refractive_index_at_long_wavelengths": 2.57, "electronic_permittivity": 6.62, "refractive_index_at_589_nm": 2.71, "refractive_index_at_589_nm_by_polarisation": {"along a": 2.7, "along b": 2.67, "along c": 2.74}, "birefringence_at_long_wavelengths": 0.051, "birefringence_at_589_nm": 0.071, "abbe_number": 16, "onset_of_direct_absorption_at_1_per_μm_eV": 3.97, "onset_above_band_gap_eV": 0.43, "onset_of_direct_absorption_at_10_per_μm_eV": 4.01, "direct_absorption_at_589_nm_per_μm": 0, "efficiency_of_an_ideal_solar_cell_0.5_μm_thick_by_direct_absorption_percent": 0.0}, "structure": {"cell": {"a": 5.653, "b": 6.525, "c": 5.189}, "sites": [["Zn", "4a", 0.0867, 0.124, 0], ["Ti", "4a", 0.0835, 0.6258, 0.0008], ["N", "4a", 0.0709, 0.6147, 0.6301], ["N", "4a", 0.0896, 0.1349, 0.6058]], "relaxed_in": "r²SCAN", "starting_structure": "a calculated one from the Materials Project"}, "ground_state": {"method": "r²SCAN", "program": "dft", "energy_above_hull_meV_per_atom": 0, "magnetic_order": "none"}, "notes_on_the_results": {"notes": ["Every transition is moved up by 0.91 eV, which makes the least direct gap 3.97 eV, as in HSE06. The band gap in HSE06 is 3.54 eV, and without phonons nothing is absorbed between the two.", "The transition across r²SCAN's least direct gap, at a point near k = (0, 0.3, 0.43), is weak: its Kane energy 2|p|²/m is 0.76 eV, as a mean over polarisations (0.00 along a, 0.47 along b and 1.8 along c). The first transition at that point whose mean Kane energy is 1 eV or more lies 1.10 eV higher. But absorption is strong just above that gap, so the transition across the least direct gap doesn't describe the edge.", "The polarisations' onsets lie close together: their spread, from where one reaches 1 per μm to where all do, is 0.05 eV.", "Up to 11 eV, the mean ε₂, smoothed, has peaks of 12 at 5.0 eV and 11 at 5.8 eV.", "The remaining notes are on the crystal's structure and ground state.", "Only estimates put some other structures of this formula higher, so one may still be lower. They rest partly on a stored DFT result in the DFT code's r²SCAN, and partly on a structure that a learned potential relaxed, and DFT didn't."]}, "run_times": {"this_property": ["HSE06 single point with band energies (16 atoms, 54 k-points, bands at 6 k-points): 43 s on 16 vCPUs (AMD EPYC).", "r²SCAN single point with independent-particle optics, 2 runs (16 atoms, 96 k-points): 20 s (1 k-point for the optics, 45 empty bands) and 3.9 min (64 empty bands) on 4 vCPUs (AMD EPYC).", "Together these used 28 vCPU-minutes."]}}